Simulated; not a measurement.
{"formula": "Ba6RhTe2I3", "space_group": "C2/m", "property": "magnetic ground state among collinear orders", "method": {"name": "r²SCAN+rVV10", "program": "dft", "known_error": "On metals with no moment on V to Ni or in an f shell in our tests, it told rightly whether a magnet has a net moment or is an antiferromagnet in 4 of 7, gave moments to 7 of 18 that have no magnetic order, and made weak magnets' moments several times too large. Its competing phases and elements may have used any of our builds. Put on one zero, their energies agreed within 0.13 meV per atom in nine of ten, but about one magnetic run in fifty ended in another state."}, "notes": ["The moments are spins alone, and a site's is that within a sphere whose radius is about 0.4 of its atom's shortest bond.", "A label such as Ba1 counts that element's sites, in the structure's order.", "The values with spin–orbit coupling rest on a further run, with no atom moved and the spins started along c. All the others leave it out.", "The polarisation is averaged over about 0.1 eV.", "r²SCAN+rVV10 can give a metal moments that are too large, or that the real one lacks, and can choose the wrong order."], "caution": "Some of these results are doubtful; see the notes after them.", "structure": {"cell": {"a": 8.555, "b": 14.513, "c": 8.55, "beta": 109.68}, "sites": [["Ba", "4i", 0.2332, 0, 0.7634], ["Ba", "8j", 0.2161, 0.1476, 0.2086], ["Rh", "2a", 0, 0, 0], ["Te", "4g", 0, 0.3359, 0], ["I", "2d", 0, 0.5, 0.5], ["I", "4h", 0, 0.1851, 0.5]], "relaxed_in": "r²SCAN+rVV10", "starting_structure": "a calculated one from the Alexandria database"}, "values": {"magnetic_order": "ferromagnetic", "kind_of_order_is_decided_in_this_method": true, "net_moment_μB_per_formula_unit": 0.98, "magnetisation_T": 0.023, "site_moments_μB": {"Ba1": 0.05, "Rh": -0.08}, "spin_polarisation_at_fermi_level_percent": 3, "with_spin_orbit": {"net_spin_moment_μB_per_formula_unit": 1.2}, "without_it_on_the_same_k_points": {"net_spin_moment_μB_per_formula_unit": 1.2}, "list_of_orders": [{"order": "parallel spins", "energy_meV_per_magnetic_atom": 0}, {"order": "no moments", "energy_meV_per_magnetic_atom": 48}]}, "ground_state": {"method": "r²SCAN+rVV10", "program": "dft", "energy_above_hull_meV_per_atom": 7}, "notes_on_the_results": {"notes": ["By their coarse meshes of k-points, the list's energies can be several meV off.", "This is the lowest state found from seven collinear starts. The list's distances and energies, per Rh, are from rougher runs with fewer k-points, on the structure relaxed from parallel spins. With the two compared states relaxed and with the full k-points, the best other state lies 37 meV per Rh higher. Most of the moment lies outside the spheres of the atoms that count as magnetic, so these energies aren't couplings between those atoms' spins.", "It isn't a half-metal: the minority spin has a gap of 1.36 eV, but the Fermi level lies 0.21 eV above it."]}}